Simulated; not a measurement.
{"formula": "ScCm2TaO7", "space_group": "Imma", "property": "electric field gradients and quadrupole couplings", "method": {"name": "r²SCAN", "program": "dft", "known_error": "In our tests on 74 crystals, none a known magnet or with a U, 83 quadrupole couplings lay typically 10% from the measured ones, but small ones can be far off, and in four salts with nearly degenerate d orbitals Fe's Mössbauer splittings were mostly 1.6 to 3 times too large."}, "notes": ["The gradients are for atoms at rest. Vzz is the tensor's principal value of largest size. A coupling is the size of eQVzz/h, for the isotope's tabulated quadrupole moment Q (Stone, IAEA, INDC(NDS)-0833, 2021). A site's number counts its element's sites in the structure's order.", "Spin–orbit coupling is left out, which can move the gradients at and beside Cm and Ta. In our tests it moved some heavy elements' by next to nothing, and Bi's in Bi₂Se₃ by over half.", "The gradients are those of the magnetic state, whose order, uneven filling of the orbitals or slight distortion can give a site a gradient or an asymmetry that the structure's symmetry forbids. Where it makes a site's atoms differ, the largest is given. An NQR line leaves out the hyperfine field of that order, which would split it.", "The remaining notes are on the crystal's structure and ground state.", "Nearly all the compounds of Cm from which the hull is built are copies of like elements' compounds, so a missing competing phase is likelier than usual.", "In a wide-gap oxide of Ti, V, Nb, Ta, Mo or W, the gap in r²SCAN is typically 0 to 15% below the measured edge of absorption, by our tests.", "With spin–orbit coupling a gap in r²SCAN is usually too narrow, so it needn't be nearer the real one than the gap without.", "r²SCAN can choose the wrong magnetic order, or give one to a crystal that really has none."], "caution": "Some of these results are doubtful; see the notes after them.", "structure": {"cell": {"a": 7.402, "b": 7.503, "c": 10.527}, "sites": [["Sc", "4c", 0.25, 0.25, 0.25], ["Cm", "4a", 0, 0, 0], ["Cm", "4d", 0.25, 0.25, 0.75], ["Ta", "4b", 0, 0, 0.5], ["O", "4e", 0, 0.25, 0.1554], ["O", "4e", 0, 0.25, 0.5646], ["O", "4e", 0, 0.25, 0.8717], ["O", "16j", 0.1967, 0.034, 0.3752]], "relaxed_in": "r²SCAN", "starting_structure": "a guess, made by putting other elements into another crystal's structure, with its cell estimated from like compounds, by learned potentials and a fit to DFT's volumes"}, "values": {"sites": {"Sc": {"Vzz_1e21_V_per_m2": 4.66, "asymmetry": 0.53, "Vzz_axis": "at 74° to its shortest bond (to O)", "isotope": "45Sc", "quadrupole_coupling_size_MHz": 24.8, "highest_NQR_line_MHz": 5.15}, "Cm1": {"Vzz_1e21_V_per_m2": null}, "Cm2": {"Vzz_1e21_V_per_m2": null}, "Ta": {"Vzz_1e21_V_per_m2": 28.7, "asymmetry": 0.31, "isotope": "181Ta", "quadrupole_coupling_size_MHz": 2197, "highest_NQR_line_MHz": 466}, "O1": {"Vzz_1e21_V_per_m2": -1.85, "asymmetry": 0.72, "isotope": "17O", "quadrupole_coupling_size_MHz": 1.14, "highest_NQR_line_MHz": 0.317}, "O2": {"Vzz_1e21_V_per_m2": -1.45, "asymmetry": 0.84, "isotope": "17O", "quadrupole_coupling_size_MHz": 0.896, "highest_NQR_line_MHz": 0.244}, "O3": {"Vzz_1e21_V_per_m2": 0.4, "asymmetry": 0.88, "isotope": "17O", "quadrupole_coupling_size_MHz": 0.25, "highest_NQR_line_MHz": 0.067}, "O4": {"Vzz_1e21_V_per_m2": 1.98, "asymmetry": 0.62, "isotope": "17O", "quadrupole_coupling_size_MHz": 1.22, "highest_NQR_line_MHz": 0.345}}}, "ground_state": {"method": "r²SCAN", "program": "dft", "energy_above_hull_meV_per_atom": 11, "magnetic_order": "antiferromagnetic"}, "notes_on_the_results": {"notes": ["In 10²¹ V/m², Vzz comes out as +40.6 (asymmetry 0.97) at Cm1 and −62.3 (asymmetry 0.65) at Cm2. That isn't given as a value, since the f shell may be partly filled, and this calculation can't be relied on for which of its orbitals are filled.", "Where the asymmetry is near 1, Vzz's sign and axis say little."]}, "run_times": {"this_property": ["r²SCAN single point with electric field gradients (22 atoms, 5×5×5 k-mesh, spin-polarised): 1.9 min on 16 vCPUs (Intel Xeon)."]}}